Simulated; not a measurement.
{"formula": "Hf2Ta5Co6", "space_group": "R-3m", "property": "magnetic ground state among collinear orders", "method": {"name": "r²SCAN", "program": "dft", "known_error": "On metals of V to Ni other than oxides and halides in our tests, it told rightly whether a magnet has a net moment or is an antiferromagnet in 82 of 96, made strong magnets' net moments 14% too large on average, and gave moments to 13 of 22 that have no magnetic order. Its competing phases and elements may have used any of our builds. Put on one zero, their energies agreed within 0.13 meV per atom in nine of ten, but about one magnetic run in fifty ended in another state."}, "notes": ["The moments are spins alone, and a site's is that within a sphere whose radius is about 0.4 of its atom's shortest bond.", "A label such as Ta3 counts that element's sites, in the structure's order.", "The values with spin–orbit coupling rest on a further run, with no atom moved and the spins started along c. All the others leave it out.", "r²SCAN puts the magnetic metals Cr, Fe and Co too low in energy beside many of their compounds, so one that has been made can seem unstable, most of all where that element is among its competing phases.", "Plain r²SCAN's moments in the antiferromagnetic metals that we tested were about right where the measured ones are large, but 1 to 2 μB too high where those are about 2 μB or less. Plain r²SCAN also gives moments, small or large, to many metals that have no magnetic order."], "caution": "Some of these results are doubtful; see the notes after them.", "values": {"magnetic_order": "antiferromagnetic", "kind_of_order_is_decided_in_this_method": true, "net_moment_μB_per_formula_unit": 0.0, "site_moments_μB": {"Hf": [0.04, -0.04], "Ta3": [0.04, -0.04], "Co": [1.07, -1.07, 1.0, -1.0]}, "with_spin_orbit": {"sizes_of_spin_moments_μB": {"Co": 1.04}}, "without_it_on_the_same_k_points": {"sizes_of_spin_moments_μB": {"Co": 1.05}}, "list_of_orders": [{"order": "parallel spins", "energy_meV_per_magnetic_atom": 0}, {"order": "spins opposed in none of the Co–Co pairs at 2.40 Å, all at 4.40 Å and none at 4.88 Å", "energy_meV_per_magnetic_atom": 4.8}, {"order": "spins opposed in none of the Co–Co pairs at 2.40 Å, none at 4.40 Å and all at 4.88 Å", "energy_meV_per_magnetic_atom": 6.7}, {"order": "spins opposed in none of the Co–Co pairs at 2.40 Å, all at 4.40 Å and all at 4.88 Å", "energy_meV_per_magnetic_atom": 9.7}, {"order": "the ground state's order (spins opposed in 2/3 of the Co–Co pairs at 2.40 Å, all at 4.40 Å and 1/3 at 4.88 Å)", "energy_meV_per_magnetic_atom": 12.4}]}, "structure": {"cell": {"a": 4.993, "c": 26.525}, "sites": [["Hf", "6c", 0, 0, 0.1659], ["Ta", "3a", 0, 0, 0], ["Ta", "6c", 0, 0, 0.3445], ["Ta", "6c", 0, 0, 0.4491], ["Co", "18h", 0.1617, 0.8383, 0.7432]], "relaxed_in": "r²SCAN", "starting_structure": "a calculated one, made by putting other elements into a structure from the Materials Project or the Crystallography Open Database and relaxing it with the learned potential PET-OMat"}, "ground_state": {"method": "r²SCAN", "program": "dft", "energy_above_hull_meV_per_atom": 107}, "notes_on_the_results": {"notes": ["By their coarse meshes of k-points, the list's energies can be several meV off.", "Spins are opposed in 2/3 of the Co–Co pairs at 2.42 Å and in none at 2.57 Å.", "This is the lowest state found from 15 collinear starts. The list's distances and energies, per Co, are from rougher runs with fewer k-points, on the structure relaxed from parallel spins. With the two compared states relaxed and with the full k-points, this state lies 5.7 meV per Co below parallel spins. The list leaves out further states, from +11.8 up.", "In its magnetic order, a distortion strains the crystal by up to 1.0% and shifts atoms by up to 0.04 Å, which is averaged out in the structure that is given."]}}